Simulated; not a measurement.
{"formula": "La2CoSi2", "space_group": "C2/m", "property": "altermagnetism and spin splitting", "method": {"name": "r²SCAN", "program": "dft", "known_error": "Its classing of a given order agreed with a second analysis for all 137 antiferromagnets in our tests, so it is as sure as the calculated order and structure."}, "notes": ["In the calculated order, spins are opposed in all of the Co–Co pairs at 4.25 Å and in none at 4.82 Å. The real crystal's pattern can be another.", "The remaining notes are on the crystal's structure and ground state.", "r²SCAN puts the magnetic metals Cr, Fe and Co too low in energy beside many of their compounds, so one that has been made can seem unstable, most of all where that element is among its competing phases.", "r²SCAN can give a metal moments that are too large, or that the real one lacks, and can choose the wrong order."], "caution": "The crystal's structure or ground state is in some doubt; see the notes after the results.", "values": {"is_altermagnet": false, "largest_spin_moment_within_a_sphere_μB": 1.38}, "structure": {"cell": {"a": 11.199, "b": 4.247, "c": 10.871, "beta": 118.38}, "sites": [["La", "4i", 0.1137, 0, 0.4055], ["La", "4i", 0.2929, 0, 0.8558], ["Co", "4i", 0.4612, 0, 0.1998], ["Si", "4i", 0.0387, 0, 0.9117], ["Si", "4i", 0.403, 0, 0.3819]], "relaxed_in": "r²SCAN", "starting_structure": "a guess, made by putting other elements into a known structure and scaling its cell"}, "ground_state": {"method": "r²SCAN", "program": "dft", "energy_above_hull_meV_per_atom": 86, "magnetic_order": "antiferromagnetic"}, "notes_on_the_results": {"notes": ["It isn't an altermagnet, since a translation takes one spin's atoms to the other's, which makes the two spins' bands the same at every k-point. None of the orders that were searched is one.", "The remaining notes are on the crystal's structure and ground state.", "Another structure of this formula, one built by analogy in space group C2/m too but with its atoms arranged differently, lies 6 meV per atom below the crystal.", "In its magnetic order, a distortion shifts atoms by up to 0.02 Å, which is averaged out in the structure that is given."]}}